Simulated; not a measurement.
{"formula": "Ni3Cu13", "space_group": "Amm2", "property": "orbital make-up of the electronic states", "method": {"name": "r²SCAN, with Löwdin's projections of the states", "program": "our DFT code", "known_error": "In our tests on 61 crystals, our DFT code and VASP agreed within 0.05 eV on a centre and 1 point on a share nine times in ten, but another choice of orbitals often changes a share by 10 to 60% of itself, and typically moves a centre by 0.1 eV, or by 0.3 for an early metal's d and 0.7 for a metal's p."}, "notes": ["Our DFT code projects the states on free atoms' orbitals, made orthogonal by Löwdin's method, and our own script averages over energy, so counts and shares are approximate.", "A shell's centre is the mean energy of the middle 80% of its filled states, over all its element's atoms, and its marks are the means around their 10% and 90% points. Its count includes its share of the bonds, so a formally empty shell has one too.", "Energies are from the Fermi level, and states are counted down to −12 eV. A shell may have gaps between its marks, so its centre is a mean and needn't be a level. Weight in a distant band can pull a mark far out, and the centre too.", "Densities of states are of both spins, and are converged to about 5%, except beside narrow peaks and in dips. Those at the Fermi level are averaged over about 0.1 eV, so beside a steep edge they take in its tail.", "The rest of the states lies in shells that aren't named, such as most elements' outer s, or in no orbital, as between the atoms. Most metals' empty p shells aren't projected on, so their neighbours' counts and shares take in part of that weight."], "structure": {"cell": {"a": 4.998, "b": 8.261, "c": 8.697}, "sites": [["Ni", "2a", 0, 0, 0], ["Ni", "4c", 0.2489, 0, 0.2452], ["Cu", "2a", 0, 0, 0.4944], ["Cu", "2b", 0.5, 0, 0.4938], ["Cu", "2b", 0.5, 0, 0.9984], ["Cu", "4c", 0.249, 0, 0.7473], ["Cu", "4d", 0, 0.2473, 0.162], ["Cu", "4e", 0.5, 0.2484, 0.1632], ["Cu", "8f", 0.2486, 0.2497, 0.9118]], "relaxed_in": "r²SCAN", "starting_structure": "a calculated one from the Alexandria database"}, "values": {"filled_shells": {"Ni 3d": {"electrons_per_atom": 9.0, "centre_eV": -1.49, "lower_mark_eV": -3.7, "upper_mark_eV": -0.4}, "Cu 3d": {"electrons_per_atom": 9.8, "centre_eV": -3.03, "lower_mark_eV": -4.6, "upper_mark_eV": -1.6}}, "states_at_the_fermi_level_per_eV_per_atom": 0.45, "mean_states_per_eV_per_atom_in_ranges_from_the_fermi_level": {"−1.5 to 0 eV": 1.19, "−0.3 to 0 eV": 0.52, "0 to 0.3 eV": 0.44, "0 to 1.5 eV": 0.32}, "shares_at_the_fermi_level_percent": {"Ni 3d": 42, "Cu 3d": 20, "the rest": 38}, "states_at_the_fermi_level_per_eV_per_atom_of_its_element": {"Ni 3d": 1.0, "Cu 3d": 0.11}}, "ground_state": {"method": "r²SCAN", "program": "our DFT code", "energy_above_hull_meV_per_atom": 27, "magnetic_order": "none"}, "notes_on_the_results": {"notes": ["Within 1.5 eV of the Fermi level the density of states, per eV and atom and averaged over about 0.1 eV, is highest (1.75) at −0.80 eV. Within 1.5 eV of the Fermi level it is lowest (0.25) at the upper end of that range."]}, "run_times": {"this_property": ["Our DFT code, r²SCAN single point with density of states (16 atoms, 252 k-points, 1,573-point k-mesh for the density of states): 82 s on 16 vCPUs (AMD EPYC)."]}}